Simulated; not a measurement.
{"formula": "GaTe", "space_group": "C2/m", "property": "the optical frequencies, with the atoms that move in each", "method": {"name": "lattice dynamics at Γ, starting from the crystal as relaxed in MS2", "program": "VASP 6.6.1", "run_in": "MS2", "as_run": ["VASP calculated the vibrations at Γ from displacements in MS2, for the relaxed crystal."], "in_general": "The harmonic frequencies at the zone centre of the primitive cell are calculated in the ground state's own method and magnetic order, for a metal or an insulator. They leave out the longitudinal shift, anharmonicity and the rest of the zone, so they can't show that a crystal is stable. Against 15 or more crystals' measurements, r²SCAN's and HSE06's highest frequency was typically 2 or 3% off, more if soft. Our DFT code gives the force constants, or VASP the forces on displaced atoms, from which our own scripts take them. The scripts impose the crystal's symmetry and the acoustic sum rule, and find the modes."}, "notes": ["VASP calculated the vibrations at Γ from displacements in MS2, for the relaxed crystal."], "values": {"lowest_optical_vibration_at_Γ_in_cm⁻¹": 38, "highest_vibration_at_Γ_without_the_longitudinal_shift_in_cm⁻¹": 281}, "structure": {"cell": {"a": 18.179, "b": 4.074, "c": 10.763, "beta": 107.53}, "sites": [["Ga", "4i", 0.0626, 0, 0.0837], ["Ga", "4i", 0.2619, 0, 0.695], ["Ga", "4i", 0.3599, 0, 0.584], ["Te", "4i", 0.0448, 0, 0.3223], ["Te", "4i", 0.3355, 0, 0.3293], ["Te", "4i", 0.3481, 0, 0.9428]], "relaxed_in": "MS2", "starting_structure": "a measured one from the Crystallography Open Database"}, "notes_on_the_results": {"notes": ["Optical vibrations at Γ in cm⁻¹, each with the element that has the largest share of its kinetic energy: 38 (65% Te), 40 (65% Te), 42 (62% Te), 50 (64% Te), 51 (71% Te), 54 (63% Te), 62 (65% Te), 64 (66% Te), 65 (63% Te), 71 (61% Te), 86 (80% Te), 90 (58% Te), 106 (93% Te), 110 (92% Te), 113 (96% Te), 142 (51% Te), 153 (56% Te), 161 (57% Ga), 167 (65% Ga), 169 (63% Ga), 171 (64% Ga), 173 (64% Ga), 177 (65% Ga), 177 (64% Ga), 180 (71% Ga), 197 (72% Ga), 207 (70% Ga), 210 (76% Ga), 212 (73% Ga), 215 (80% Ga), 262 (96% Ga), 272 (95% Ga), 281 (93% Ga). In a polar crystal these are the transverse frequencies.", "Each element's frequency in cm⁻¹, if one of its atoms moved in every primitive cell, all in step, with the other atoms held, as a root mean square over sites and directions: Ga 177 and Te 115. The root mean square of all the frequencies at Γ, with the three acoustic ones as zero, is 149 cm⁻¹."]}, "run_times": {"this_calculation": ["VASP, MS2 forces in one displaced cell for Γ phonons, 48 runs (12 atoms): from 3.0 min (60 k-points) to 22 min (288 k-points) on 16 vCPUs, summing to 7.4 h."]}}